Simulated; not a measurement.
{"formula": "Ti8GeSi7", "space_group": "P-1", "property": "plasma frequency and Fermi velocity", "method": {"name": "r²SCAN", "program": "The DFT code and BoltzTraP2 26.3.1", "known_error": "In our tests on 28 metals, its plasma frequencies missed the measured ones by 13% in the median and were mostly too high, most of all in the magnets Fe and FeSn, at 1.7 and 2.6 times the measured."}, "notes": ["BoltzTraP2 interpolated the bands from 5291 irreducible k-points. The sums over the Fermi surface are at 300 K, without spin–orbit coupling. The plasma frequency is Drude's, unscreened. All electrons are taken to have one mean free path λ, which isn't calculated. Correlations that make electrons heavier are left out."], "values": {"plasma_frequency_eV": 2.26, "rms_fermi_velocity_1e5_m_per_s": 3.51, "resistivity_times_mean_free_path_1e-16_ohm_m2": 35.4, "lowest_plasma_frequency_eV": 2.21, "highest_plasma_frequency_eV": 2.29, "resistivity_times_mean_free_path_along_best_axis_1e-16_ohm_m2": 34.3, "resistivity_times_mean_free_path_along_worst_axis_1e-16_ohm_m2": 37.2}, "structure": {"cell": {"a": 8.227, "b": 8.233, "c": 8.837, "alpha": 110.16, "beta": 110.12, "gamma": 105.11}, "sites": [["Ti", "2i", 0.0361, 0.2114, 0.3754], ["Ti", "2i", 0.0871, 0.405, 0.1279], ["Ti", "2i", 0.1625, 0.8411, 0.3771], ["Ti", "2i", 0.2143, 0.0393, 0.1246], ["Ti", "2i", 0.2862, 0.4585, 0.872], ["Ti", "2i", 0.3359, 0.6592, 0.6243], ["Ti", "2i", 0.4129, 0.0894, 0.8751], ["Ti", "2i", 0.4608, 0.2888, 0.6227], ["Ge", "2i", 0.2594, 0.7118, 0.1248], ["Si", "2i", 0.0121, 0.4679, 0.625], ["Si", "2i", 0.0934, 0.1368, 0.8748], ["Si", "2i", 0.1565, 0.112, 0.625], ["Si", "2i", 0.2382, 0.7831, 0.8725], ["Si", "2i", 0.344, 0.3869, 0.3751], ["Si", "2i", 0.4068, 0.3622, 0.1249], ["Si", "2i", 0.49, 0.0353, 0.3773]], "relaxed_in": "r²SCAN", "starting_structure": "an ordered model of a disordered alloy, made by putting other elements into a structure from the Materials Project or the Crystallography Open Database and relaxing it with the learned potential PET-OMat"}, "ground_state": {"method": "r²SCAN", "program": "dft", "energy_above_hull_meV_per_atom": 8, "magnetic_order": "none"}, "notes_on_the_results": {"notes": ["The plasma frequency is 2.29 eV at 8° from the normal to the ab plane, 2.28 at 14° from b and 2.21 at 28° from a, with a root mean square of 2.26.", "The resistivity times λ is 34.3 × 10⁻¹⁶ Ω m² at 5° from the normal to the ab plane, 34.9 at 15° from b and 37.2 at 30° from a, with a harmonic mean of 35.4."]}, "run_times": {"this_property": ["r²SCAN single point with band energies, 17 runs (32 atoms, 100 k-points): from 44 s (bands at 92 k-points) to 3.3 min (bands at 755 k-points) on 16 vCPUs (AMD EPYC), summing to 32 min.", "BoltzTraP2, band interpolation and Boltzmann transport, 4 runs (32 atoms, 11 bands): from 2 s (92 irreducible k-points) to 12 s (1,796 irreducible k-points) on 4 vCPUs (Intel Xeon), summing to 20 s.", "BoltzTraP2, band interpolation and Boltzmann transport (32 atoms, 11 bands, 5,291 irreducible k-points): 55 s on 32 vCPUs (Intel Xeon).", "Together these used 9.1 vCPU-hours."]}}